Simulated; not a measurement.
{"formula": "K2RuBr2F4", "space_group": "C2/m", "property": "refractive index and optical absorption", "method": {"name": "r²SCAN by independent particles, moved to HSE06's gap, without excitons, local fields, phonons or spin–orbit coupling", "program": "dft", "known_error": "We have no test on magnets, and in our tests on 54 other crystals with direct gaps over 1.2 eV, it missed the refractive index measured below the gap by 3% on average."}, "notes": ["The onsets share the error of HSE06's gap. In our one test on a magnet of a 4d or 5d metal HSE06's gap was about 2 eV wider than the measured one, and in 44 magnetic insulators of 3d metals it missed by 0.7 eV on average.", "Coordinates of k are in the reciprocal axes of the conventional cell.", "The remaining notes are on the crystal's structure and ground state.", "r²SCAN can choose the wrong magnetic order, or give one to a crystal that really has none."], "caution": "Some of these results are doubtful; see the notes after them.", "structure": {"cell": {"a": 10.687, "b": 6.451, "c": 7.172, "beta": 125.95}, "sites": [["K", "4i", 0.2581, 0, 0.8168], ["Ru", "2a", 0, 0, 0], ["Br", "4i", 0.2723, 0, 0.3514], ["F", "8j", 0.0568, 0.2079, 0.869]], "relaxed_in": "r²SCAN", "starting_structure": "a calculated one from the Alexandria database"}, "values": {"refractive_index_at_long_wavelengths": 1.75, "electronic_permittivity": 3.05, "refractive_index_at_589_nm": 2.01, "refractive_index_at_589_nm_by_polarisation": {"along b": 1.64, "at 22° from a": 1.72, "at 58° from c": 2.55}, "birefringence_at_long_wavelengths": 0.34, "birefringence_at_589_nm": 0.904, "abbe_number": null, "onset_of_direct_absorption_at_1_per_μm_eV": 1.99, "onset_above_band_gap_eV": 0.14, "onset_of_direct_absorption_at_10_per_μm_eV": 2.13, "direct_absorption_at_589_nm_per_μm": 6.6, "efficiency_of_an_ideal_solar_cell_0.5_μm_thick_by_direct_absorption_percent": 8.1}, "ground_state": {"method": "r²SCAN", "program": "dft", "energy_above_hull_meV_per_atom": 25, "magnetic_order": "ferromagnetic", "kind_of_order_is_decided_in_this_method": false}, "notes_on_the_results": {"notes": ["Every transition is moved up by 1.42 eV, which makes the least direct gap 1.95 eV, as in HSE06. The band gap in HSE06 is 1.84 eV, and without phonons nothing is absorbed between the two.", "The transition across r²SCAN's least direct gap, at the zone-boundary point k = (1, 0, 0), is forbidden or nearly so: its Kane energy 2|p|²/m is under 0.01 eV. The first transition at that point whose mean Kane energy is 1 eV or more lies 2.83 eV higher.", "Some polarisation reaches 1 per μm at 1.97 eV, and at 2.10 eV all of them do, a spread of 0.13 eV. The first polarisation lies along b and the last at 9° from a, 90° apart.", "Up to 9 eV, the mean ε₂, smoothed by 0.1 eV, has 5 peaks, of which the lowest in energy and the most prominent are 0.82 at 2.1 eV, 1.6 at 3.6 eV, 3.2 at 5.7 eV and 2.3 at 8.6 eV.", "Light of 589 nm lies above the direct gap, so the index there is the real part of a complex one, which we haven't tested and which can change fast with the wavelength. The mean index doesn't rise from 656 nm to 486, where it is 1.87 and 1.77, so it has no Abbe number.", "Sunlight (AM1.5G) offers 18.4 mA/cm² above the band gap of 1.84 eV, of which a film 500 nm thick on a mirror, with no reflection at its front, absorbs 5.8 by direct transitions. With only the radiative loss of a perfect absorber with that gap, a film's efficiency would be 8.1%. That is as uncertain as the absorption near the edge.", "The shift exceeds the gap that it corrects, so the strength of the absorption near the edge is uncertain. Where that absorption is strong, the index is uncertain too, even at long wavelengths. In a magnet one shift for all transitions is crude, and those within an ion's own shell, which colour many such crystals, are missing.", "The remaining notes are on the crystal's structure and ground state.", "The crystal's relaxation began in space group I4/mmm with 9 atoms in the primitive cell, and didn't keep that symmetry.", "The magnetic order is undecided, since the lowest states are too close to rank with confidence.", "The gap depends on the order: in r²SCAN and on the same k-points, another state, with opposed spins and no net moment, has a gap that is 0.05 eV wider.", "Without a U, the gap in r²SCAN of a compound with moments on an open d shell can be several times too narrow.", "The ground state leaves out spin–orbit coupling, which is strong on Ru, and can change or remove the moments, and with them the order and any gap."]}, "run_times": {"this_property": ["HSE06 single point with band energies (9 atoms, 45 k-points, bands at 5 k-points, spin-polarised): 39 s on 16 vCPUs (Intel Xeon).", "r²SCAN single point with independent-particle optics (9 atoms, 192 k-points, 48-point k-mesh for the optics, 82 bands, k·p interpolation between the k-points, spin-polarised): 34 s on 16 vCPUs (Intel Xeon).", "r²SCAN single point with independent-particle optics (9 atoms, 192 k-points, 1 k-point for the optics, 19 empty bands, spin-polarised): 11 s on 16 vCPUs (AMD EPYC).", "Together these used 22 vCPU-minutes."]}}